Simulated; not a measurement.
{"formula": "SrCoAs2O7", "space_group": "P2_1/c", "property": "band gap and magnetic moments under pressure", "method": {"name": "r²SCAN+U (U = 2.3 eV on Co), from cells of slightly less and more volume with the shape and atoms relaxed, at 0 K", "program": "dft", "known_error": "In our tests of r²SCAN on nine mostly stiff crystals without moments, the gap's dE/d ln V was on average 1.0 eV from the measured one and its dE/dP 7 meV per GPa, though a soft crystal's error per GPa can be many times that, and those tests say nothing of a magnet's slopes."}, "notes": ["The remaining notes are on the crystal's structure and ground state.", "In our tests on oxides, the gap in r²SCAN with a U missed measured ones by 0.5 eV on average, and was about as often too wide as too narrow.", "r²SCAN+U can choose the wrong magnetic order, or give one to a crystal that really has none."], "caution": "Some of these results are doubtful; see the notes after them.", "structure": {"cell": {"a": 5.54, "b": 8.386, "c": 14.119, "beta": 112.02}, "sites": [["Sr", "4e", 0.0101, 0.1708, 0.22], ["Co", "4e", 0.276, 0.6424, 0.6073], ["As", "4e", 0.3388, 0.1961, 0.0144], ["As", "4e", 0.4183, 0.0241, 0.6636], ["O", "4e", 0.0977, 0.1746, 0.9003], ["O", "4e", 0.1757, 0.0472, 0.7041], ["O", "4e", 0.2724, 0.0996, 0.1068], ["O", "4e", 0.3068, 0.6182, 0.7646], ["O", "4e", 0.3175, 0.1001, 0.5388], ["O", "4e", 0.3544, 0.6558, 0.4746], ["O", "4e", 0.501, 0.6651, 0.1539]], "relaxed_in": "r²SCAN+U (U = 2.3 eV on Co)", "starting_structure": "a measured one from the Crystallography Open Database"}, "values": {"gap_slope_with_pressure_meV_per_GPa": 8.4, "gap_slope_with_log_volume_eV": -0.5, "least_direct_gap_slope_with_log_volume_eV": -0.5, "log_moment_slope_with_log_volume": -0.01, "hydrostatic_bulk_modulus_GPa": 60.1}, "ground_state": {"method": "r²SCAN+U", "program": "dft", "energy_above_hull_meV_per_atom": 0, "band_gap_eV": 3.31, "magnetic_order": "antiferromagnetic", "kind_of_order_is_decided_in_this_method": false}, "notes_on_the_results": {"notes": ["With 2% less and more volume (steps of 0.02 in ln V), and the shape and atoms relaxed, in the same magnetic order, the pressure changes by +1.26 and −1.14 GPa, which is a bulk modulus of 60.1 GPa. Each 1% of volume changes a by 0.24%, b by 0.33% and c by 0.36%, and the angles too.", "The r²SCAN+U gap changes by +11 meV when squeezed and by −9 meV when stretched, so dE/d ln V is −0.50 eV and dE/dP is 8.4 meV per GPa.", "The gap stays direct, so the least direct gap has nearly the same slope.", "The integral of the spin density's size, which is 0.27 μB per atom, changes by +0.02% when squeezed and by −0.02% when stretched, so d ln m/d ln V is −0.01.", "A slope of under 1 eV in the volume is within the method's error, so even its sign is unsure.", "The remaining notes are on the crystal's structure and ground state.", "The magnetic order is undecided, since the lowest states are too close to rank with confidence.", "The gap depends on the order: in r²SCAN+U and on the same k-points, another state, with a net moment of 1.5 μB per formula unit, has a gap that is 0.07 eV narrower."]}, "run_times": {"this_property": ["r²SCAN+U relaxation in a fixed cell, 9 runs (44 atoms, 60 k-points, spin-polarised): from 3.3 min (4 steps) to 7.6 min (7 steps) on 16 vCPUs (AMD EPYC), summing to 45 min.", "r²SCAN+U single point with band energies, 3 runs (44 atoms, 60 k-points, bands at 32 k-points, spin-polarised): 95 s to 1.9 min each on 16 vCPUs (AMD EPYC), summing to 5.2 min.", "Together these used 13 vCPU-hours."]}}